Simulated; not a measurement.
{"formula": "Mg2CoRh5B2", "space_group": "P4/mbm", "property": "dilute substitutional solute", "of": {"solute": "P"}, "method": {"name": "r²SCAN supercell, relaxed in a fixed cell and corrected for its strain", "program": "dft", "known_error": "In pure non-magnetic metals, plain r²SCAN missed 22 measured heats of solution by 0.13 eV on average and up to 0.5, 32 changes of volume by 0.6 Å³ and up to 3.8, with transition metals' the worst, and 18 bindings with a vacancy by 0.07 eV and up to 0.2, and all three heats at saturation were 0.3 to 0.7 eV too high; no compound was checked; no magnet was checked in this functional."}, "notes": ["An element's sites are numbered in the order in which the structure lists them.", "The remaining notes are on the crystal's structure and ground state.", "r²SCAN can give a metal moments that are too large, or that the real one lacks, and can choose the wrong order."], "values": {"replaces": "Co", "heat_of_solution_from_its_element_eV": -2.85, "chemical_potential_of_the_replaced_atom_for_that_heat_from_its_element_eV": -0.5, "heat_of_solution_at_saturation_eV": -0.71, "change_of_volume_Å3_per_solute_atom": -2.7}, "structure": {"cell": {"a": 9.312, "c": 2.901}, "sites": [["Mg", "4g", 0.1761, 0.6761, 0], ["Co", "2a", 0, 0, 0], ["Rh", "2c", 0, 0.5, 0.5], ["Rh", "8j", 0.0712, 0.2151, 0.5], ["B", "4g", 0.3734, 0.8734, 0]], "relaxed_in": "r²SCAN", "starting_structure": "a calculated one from the Materials Cloud three-dimensional crystals database, as copied in the data set Massive Atomic Diversity"}, "ground_state": {"method": "r²SCAN", "program": "dft", "energy_above_hull_meV_per_atom": 0, "magnetic_order": "ferromagnetic"}, "notes_on_the_results": {"notes": ["One atom of P took the place of one of Co or B or Mg or Rh in a ferromagnetic supercell of 80 atoms that repeats every 11.0 Å, and the atoms were relaxed in the fixed cell. Each of five unlike sites was calculated.", "Its heat of solution on Co is −2.85 eV, counted from black P (space group Cmce; measured enthalpies usually start from red P or else from white P, which lies higher), so dissolving it gives off heat. That is for the growth of the host that favours the solute most, with a chemical potential, counted from the element at 0 K, of −0.50 eV for Co, in equilibrium with elemental Rh, solid Mg₂Rh₅B₃ (structure by analogy) and solid Mg₃Rh₅B₂ from the Materials Project. The heat would be −1.95 eV on B, 0.18 eV on Mg, 1.13 eV on Rh2 and 2.09 eV on Rh1, in the growth that favours each. So those differences needn't be site preferences. The P prefers the site of Co to that of B by 1.47 eV where the host is grown poorest in Co, the site of Co to that of B by 0.39 eV where it is poorest in B, the site of Co to that of B by 1.03 eV where it is poorest in Mg, and the site of Co to that of B by 1.35 eV where it is poorest in Rh. At saturation the heat on Co is −0.71 eV, with chemical potentials, counted from the elements at 0 K, of −1.70 eV for P and −0.06 eV for Co, in equilibrium with solid Mg₂Rh₅B₃ (structure by analogy), solid CoB from the Materials Project, solid Rh₂P from the Materials Project and solid Mg₅Rh₈B₄ (structure by analogy). That heat depends on how stable solid Mg₂Rh₅B₃ and solid Mg₅Rh₈B₄ really are, for which only a predicted structure was used. With little or no cost even then, it may dissolve far beyond the dilute limit, or form a compound that isn't listed.", "With the P on Co, relaxing moves the nearest atoms: 8 Rh by 0.07 Å inwards; 2 Co by 0.09 Å outwards. The P stays on the site, and as nearest neighbours has 8 Rh at 2.49 Å and 2 Co at 2.99 Å. By the cell's stress and the host's bulk modulus, each atom of P would shrink the crystal by 2.7 Å³, or 22% of a mean atom's volume. The P has next to no moment. It changes the crystal's net moment by −4.17 μB.", "On B the P would change the volume by +8.7 Å³, and has 6 Rh at 2.22 to 2.28 Å and 1 Mg at 2.65 Å. On Mg it would change the volume by +1.1 Å³, ends 0.88 Å off the site, and has 6 Rh at 2.29 to 2.74 Å, 1 B at 2.60 Å and 1 Co at 2.69 Å. On Rh2 it would change the volume by +2.8 Å³, ends 0.61 Å off the site, and has 2 Co at 2.23 Å and 2 Rh at 2.47 to 2.56 Å. On Rh1 it would change the volume by +2.7 Å³, and has 4 B at 2.16 to 2.53 Å and 5 Rh at 2.47 to 2.53 Å.", "No site between the atoms was calculated. Each cell was relaxed again after the P had been pushed 0.3 Å off its place, so that no symmetry could hold it. That lowered the cell's energy by 0.33 eV for the lone P on Mg and 0.13 eV for the lone P on Rh1, and the results above are for those forms. A lower form may still have been missed. Zero-point motion and the entropy of vibrations are left out."]}, "run_times": {"this_property": ["Choice of a supercell: 3 s on 16 vCPUs (AMD EPYC).", "r²SCAN single point, 9 runs (spin-polarised): from 53 s (20 atoms, 768 k-points) to 23 min (80 atoms, 192 k-points) on 16 vCPUs (Intel Xeon), summing to 92 min.", "r²SCAN single point, 3 runs (80 atoms, 192 k-points, spin-polarised): 21 to 32 min each on 32 vCPUs (Intel Xeon), summing to 77 min.", "r²SCAN relaxation in a fixed cell, 17 runs (80 atoms, 3×3×3 k-mesh, spin-polarised): from 2.3 min (4 steps) to 19 min (10 steps) on 16 vCPUs (Intel Xeon), summing to 1.9 h.", "Together these used 96 vCPU-hours.", "Its runs, timed or not, include those on the perfect crystal, but not any shared ones behind its elements' energies and its competing phases."]}}